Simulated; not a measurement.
{"formula": "Mg3NiIr2", "space_group": "Cmmm", "property": "magnetic ground state among collinear orders", "method": {"name": "r²SCAN", "program": "dft", "known_error": "On metals of V to Ni other than oxides and halides in our tests, it told rightly whether a magnet has a net moment or is an antiferromagnet in 82 of 96, made strong magnets' net moments 14% too large on average, and gave moments to 13 of 22 that have no magnetic order. Its competing phases and elements may have used any of our builds. Put on one zero, their energies agreed within 0.13 meV per atom in nine of ten, but about one magnetic run in fifty ended in another state."}, "notes": ["The moments are spins alone, and a site's is that within a sphere whose radius is about 0.4 of its atom's shortest bond.", "The values with spin–orbit coupling rest on a further run, with no atom moved and the spins started along c. All the others leave it out.", "Plain r²SCAN's moments in the antiferromagnetic metals that we tested were about right where the measured ones are large, but 1 to 2 μB too high where those are about 2 μB or less. Plain r²SCAN also gives moments, small or large, to many metals that have no magnetic order."], "caution": "Some of these results are doubtful; see the notes after them.", "values": {"magnetic_order": "antiferromagnetic", "kind_of_order_is_decided_in_this_method": true, "net_moment_μB_per_formula_unit": 0.0, "site_moments_μB": {"Ni": [0.47, -0.47]}, "with_spin_orbit": {"sizes_of_spin_moments_μB": {"Ni": 0.45}}, "without_it_on_the_same_k_points": {"sizes_of_spin_moments_μB": {"Ni": 0.47}}, "list_of_orders": [{"order": "the ground state's order (spins opposed in none of the Ni–Ni pairs at 3.14 Å, none at 4.29 Å and all at 6.79 Å)", "energy_meV_per_magnetic_atom": -7.6}, {"order": "spins opposed in none of the Ni–Ni pairs at 3.14 Å, all at 4.29 Å and half at 6.79 Å", "energy_meV_per_magnetic_atom": -2.2}, {"order": "parallel spins (0.3 μB on Ni)", "energy_meV_per_magnetic_atom": 0}, {"order": "spins opposed in all of the Ni–Ni pairs at 3.14 Å, none at 4.29 Å and all at 6.79 Å (0.2 μB on Ni)", "energy_meV_per_magnetic_atom": 4.9}]}, "structure": {"cell": {"a": 4.299, "b": 12.917, "c": 3.13}, "sites": [["Mg", "2a", 0, 0, 0], ["Mg", "4i", 0, 0.3329, 0], ["Ni", "2c", 0.5, 0, 0.5], ["Ir", "4j", 0, 0.1631, 0.5]], "relaxed_in": "r²SCAN", "starting_structure": "a calculated one from the Alexandria database"}, "ground_state": {"method": "r²SCAN", "program": "dft", "energy_above_hull_meV_per_atom": 81}, "notes_on_the_results": {"notes": ["By their coarse meshes of k-points, the list's energies can be several meV off.", "Spins are parallel out to 6.26 Å, and opposed in all of the Ni–Ni pairs at 6.81 Å and in all at 7.49 Å. The spins form alternating (010) layers, 6.5 Å apart. DFT often gives a metal weak moments that the real one lacks, so this one's may not be real.", "This is the lowest state found from seven collinear starts. The list's distances and energies, per Ni, are from rougher runs with fewer k-points, on the structure relaxed from parallel spins. With the two compared states relaxed and with the full k-points, this state lies 10.2 meV per Ni below parallel spins. The list leaves out the state without moments, which lies at +6.3."]}}